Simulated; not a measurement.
{"formula": "C10H14CoN4O8", "space_group": "P-1", "property": "refractive index and optical absorption", "method": {"name": "r²SCAN+rVV10 by independent particles, moved to HSE06's gap, without excitons, local fields, phonons or spin–orbit coupling", "program": "dft", "known_error": "We have no test on magnets, and in our tests on 54 other crystals with direct gaps over 1.2 eV, it missed the refractive index measured below the gap by 3% on average."}, "notes": ["The onsets share the error of HSE06's gap. In our tests on 44 magnetic insulators of 3d metals, HSE06 missed the measured gap, mostly an edge of absorption, by 0.7 eV on average, and was usually too wide.", "Coordinates of k are in the reciprocal axes of the conventional cell.", "The remaining notes are on the crystal's structure and ground state.", "Without a U, the gap in r²SCAN+rVV10 of a compound with moments on an open d shell can be several times too narrow.", "r²SCAN+rVV10 can choose the wrong magnetic order, or give one to a crystal that really has none."], "caution": "Some of these results are doubtful; see the notes after them.", "values": {"refractive_index_at_long_wavelengths": 1.71, "electronic_permittivity": 2.91, "refractive_index_at_589_nm": 1.75, "refractive_index_at_589_nm_by_polarisation": {"at 36° from b": 1.49, "at 39° from a": 1.81, "at 53° from c": 1.92}, "birefringence_at_long_wavelengths": 0.37, "birefringence_at_589_nm": 0.427, "abbe_number": 19, "onset_of_direct_absorption_at_1_per_μm_eV": 3.09, "onset_above_band_gap_eV": 0.02, "onset_of_direct_absorption_at_10_per_μm_eV": 5.66, "direct_absorption_at_589_nm_per_μm": 0, "efficiency_of_an_ideal_solar_cell_0.5_μm_thick_by_direct_absorption_percent": 3.3}, "structure": {"cell": {"a": 5.379, "b": 6.984, "c": 9.379, "alpha": 82.47, "beta": 89.75, "gamma": 71.52}, "sites": [["Co", "1a", 0, 0, 0], ["C", "2i", 0.1277, 0.179, 0.7296], ["C", "2i", 0.1488, 0.6904, 0.2476], ["C", "2i", 0.2858, 0.517, 0.3391], ["C", "2i", 0.4619, 0.5862, 0.6982], ["C", "2i", 0.4977, 0.3496, 0.8959], ["O", "2i", 0.1051, 0.2084, 0.1123], ["O", "2i", 0.2322, 0.2183, 0.6146], ["O", "2i", 0.2348, 0.0397, 0.831], ["O", "2i", 0.2463, 0.0115, 0.3797], ["N", "2i", 0.2561, 0.7551, 0.1291], ["N", "2i", 0.3533, 0.5186, 0.8145], ["H", "2i", 0.0562, 0.6816, 0.8683], ["H", "2i", 0.1745, 0.1393, 0.2099], ["H", "2i", 0.2001, 0.4633, 0.4344], ["H", "2i", 0.2226, 0.089, 0.4607], ["H", "2i", 0.3425, 0.7262, 0.6341], ["H", "2i", 0.4343, 0.9335, 0.3814], ["H", "2i", 0.409, 0.2923, 0.9892]], "relaxed_in": "r²SCAN+rVV10", "starting_structure": "a measured one from the Crystallography Open Database"}, "ground_state": {"method": "r²SCAN+rVV10", "program": "dft", "energy_above_hull_meV_per_atom": 157, "magnetic_order": "ferromagnetic", "kind_of_order_is_decided_in_this_method": false}, "notes_on_the_results": {"notes": ["Every transition is moved up by 1.69 eV, which makes the least direct gap 3.09 eV, as in HSE06. The band gap in HSE06 is 3.07 eV, and without a phonon or the flip of a spin nothing is absorbed between the two.", "The transition across r²SCAN+rVV10's least direct gap, at a point near k = (0.5, 0.28, 0.38), is weak: its Kane energy 2|p|²/m is 0.12 eV, as a mean over polarisations. That is summed over the 2 transitions within about 0.03 eV of the lowest. No transition at that point up to 3.0 eV higher has a mean Kane energy of 1 eV.", "Some polarisation reaches 1 per μm at 3.09 eV, but from 3.89 to 4.09 eV none does, and only at 5.48 eV do they all. The first polarisation lies at 45° from c and the last at 30° from b, 67° apart. In between, the strongest absorption falls back to 0.47 per μm, at 4.07 eV.", "Up to 10 eV, the mean ε₂, smoothed by 0.1 eV, has 5 peaks, of which the lowest in energy and the most prominent are 0.62 at 3.5 eV, 2.9 at 6.9 eV, 1.8 at 8.4 eV and 2.1 at 9.1 eV.", "Sunlight (AM1.5G) offers 1.5 mA/cm² above the band gap of 3.07 eV, of which a film 500 nm thick on a mirror, with no reflection at its front, absorbs 1.3. With only the radiative loss of a perfect absorber with that gap, a film's efficiency would be 3.3%. That is as uncertain as the absorption near the edge.", "The shift exceeds the gap that it corrects, so the strength of the absorption near the edge is uncertain. Where that absorption is strong, the index is uncertain too, even at long wavelengths. In a magnet one shift for all transitions is crude, and those within an ion's own shell, which colour many such crystals, are missing.", "A weaker band lies below the main absorption, and the onset at 1 per μm may be either's.", "The remaining notes are on the crystal's structure and ground state.", "Its volume ends 6% smaller than in the measured structure from which it began. The calculation leaves out thermal and zero-point expansion.", "The magnetic order is undecided, since the lowest states are too close to rank with confidence."]}, "run_times": {"this_property": ["HSE06 single point with band energies (37 atoms, 24 k-points, bands at 6 k-points, spin-polarised): 2.5 min on 16 vCPUs (Intel Xeon).", "r²SCAN+rVV10 single point with independent-particle optics (37 atoms, 120 k-points, 161 bands, k·p interpolation between the k-points, spin-polarised): 2.3 min on 16 vCPUs (Intel Xeon).", "r²SCAN+rVV10 single point with independent-particle optics (37 atoms, 120 k-points, 1 k-point for the optics, 49 empty bands, spin-polarised): 2.9 min on 16 vCPUs (Intel Xeon).", "Together these used 2.1 vCPU-hours."]}}